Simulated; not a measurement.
{"formula": "Cs2CuSbCl6", "space_group": "Fm-3m", "property": "band gap", "method": {"name": "HSE06, without phonons or spin–orbit coupling, but for the values that name the coupling", "program": "dft", "known_error": "In our tests on 80 compounds of Cu or Ag, HSE06 missed the measured gap by 0.35 eV on average, and was usually too narrow."}, "notes": ["HSE06's band edges were sought on its k-mesh, at points where the ground state's bands lie at or near their edges, and where its own levels pointed to a narrower gap. So a place that symmetry doesn't fix is usually taken from those bands, and is only rough.", "The change that spin–orbit coupling makes to the gap is from HSE06 made self-consistent with it.", "Coordinates of k are in the reciprocal axes of the conventional cell.", "The remaining notes are on the crystal's structure and ground state.", "r²SCAN binds monovalent Cu in halides too weakly against divalent Cu and the metal, by 0.3 to 0.5 eV for each Cu atom in our tests against measurement. So it makes the real CuCl, CuBr and CuI unstable, and halides with less Cu too stable."], "structure": {"cell": {"a": 10.313}, "sites": [["Cs", "8c", 0.25, 0.25, 0.25], ["Cu", "4a", 0, 0, 0], ["Sb", "4b", 0.5, 0.5, 0.5], ["Cl", "24e", 0.2415, 0, 0]], "relaxed_in": "r²SCAN+rVV10", "starting_structure": "a calculated one from the Open Quantum Materials Database"}, "values": {"band_gap_eV": 1.66, "gap_type": "indirect", "valence_top_at": "X", "conduction_bottom_at": "L", "least_direct_gap_eV": 2.83, "least_direct_gap_at": "near k = (0.7, 0.49, 0.31)", "band_gap_with_spin_orbit_eV": 1.62, "least_direct_gap_with_spin_orbit_eV": 2.63}, "measured": ["Measured on Cs2CuSbCl6 (double perovskite, Fm-3m): optical gap 1.5 eV (film, 298 K, direct, UV-Vis Tauc plot)."], "ground_state": {"method": "r²SCAN+rVV10", "program": "dft", "energy_above_hull_meV_per_atom": 17, "band_gap_eV": 0.83, "band_gap_with_spin_orbit_eV": 0.81, "magnetic_order": "none"}, "run_times": {"this_property": ["HSE06 single point with band energies, 2 runs (10 atoms): 9 s (16 k-points, bands at 2 k-points) and 17 s (4×4×4 k-mesh, bands at 1 k-point) on 16 vCPUs (Intel Xeon).", "HSE06+SOC single point with band energies (10 atoms, 16 k-points, bands at 2 k-points): 88 s on 16 vCPUs (Intel Xeon).", "Together these used 30 vCPU-minutes."]}}